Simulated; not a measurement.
{"formula": "Ba4GeSeBr2", "space_group": "P2/m", "property": "optical response and colour of a metal", "method": {"name": "r²SCAN+rVV10", "program": "dft", "known_error": "In our tests on 21 metals, its reflectance near 633 nm missed the measured one by 4 percentage points in the median, but by 19 to 28 in copper, TiN and AuAl₂, and in an earlier test by 38 in VN."}, "notes": ["The spectrum is that of independent particles, without local fields or spin–orbit coupling. The free electrons' damping isn't calculated, but taken as 0.1 eV. The transitions between bands are smeared by 0.1 eV, and their lifetimes, which would smooth peaks and dips, are left out.", "A reflectance is a flat surface's at normal incidence, and the colour is that of its mirror reflection in daylight. They and ε are means over polarisations. The film is free-standing and has that mean ε, and the sunlight is AM1.5G. The sphere is far smaller than the wavelength, and a value for a range is a mean over photon energy. The dip is the lowest clear local minimum from 390 to 750 nm, and its place is only rough."], "caution": "Some of these results are doubtful; see the notes after them.", "structure": {"cell": {"a": 8.243, "b": 4.789, "c": 8.23, "beta": 109.69}, "sites": [["Ba", "2m", 0.2501, 0, 0.7774], ["Ba", "2n", 0.236, 0.5, 0.2261], ["Ge", "1a", 0, 0, 0], ["Se", "1e", 0.5, 0.5, 0], ["Br", "1f", 0, 0.5, 0.5], ["Br", "1g", 0.5, 0, 0.5]], "relaxed_in": "r²SCAN+rVV10", "starting_structure": "a calculated one from the Alexandria database"}, "values": {"unscreened_plasma_energy_of_free_electrons_eV": null, "polarisation_of_plasmon_and_onset": "none, as they are those of the mean ε", "lowest_plasmon_eV": null, "interband_onset_eV": null, "reflectance_percent": {"450 nm": 18, "550 nm": 22, "633 nm": 20, "650 nm": 20}, "permittivity_at_633_nm": {"ε1": 5.2, "ε2": 3.3}, "dip_in_reflectance": {"wavelength_nm": 430, "reflectance_percent": 16}, "interband_ε2": {"0.5 eV": 3.7, "0.75 eV": 4.1, "1 eV": 4.9, "1.25 eV": 4.7, "1.5 eV": 4.0, "2 eV": 3.3, "3 eV": 2.7, "5 eV": 4.2}, "colour_CIELAB": {"L*": 53, "a*": -4, "b*": 6, "C*": 8}, "sunlight_absorbed_by_an_opaque_piece_percent": 78, "daylight_through_a_10_nm_film_percent": 65, "width_of_hyperbolic_range_eV": 0.0, "absorption_of_a_small_sphere_in_water_um2_per_um3": {"400 to 700 nm": 12, "700 to 1350 nm": 6.0}, "mean_interband_ε2_from_800_to_2500_nm": 4.3}, "ground_state": {"method": "r²SCAN+rVV10", "program": "dft", "energy_above_hull_meV_per_atom": 11, "magnetic_order": "none"}, "notes_on_the_results": {"notes": ["In this method it is a semimetal, whose few free carriers depend on how the Fermi level is smeared. Their plasma energy comes out about 0.4 eV (0.5 along b, 0.3 at 54° from c and 0.3 at 34° from a), which is too rough to count as a value, and the plasmon gets none either.", "Up to 8 eV, the mean ε₂ of the transitions between bands has local peaks of 5.0 at 1.1 eV, 4.3 at 2.3 eV and 4.8 at 4.8 eV. It is already over 1 at 0.3 eV, the lowest energy that is looked at, so no onset is given.", "At 633 nm, depending on the polarisation, the reflectance runs from 17 to 22%, a contrast of 5 points.", "Between 0.5 and 5 eV, a small sphere of it in water absorbs with its most prominent peak at 2.72 eV, where its cross-section for each volume is 16 μm² per μm³ and ε is 2.6 + 3.6i for the polarisation that absorbs most. By 5 eV that cross-section has risen further, to 42. The sphere's plasmon needs ε₁ near −3.5 and a small ε₂.", "From 7.39 eV to 7.96 eV, ε₁ is negative for one polarisation and positive for another. But to count as hyperbolic it has to be larger in size than ε₂ in both, and no such range is 0.05 eV wide. Within that stretch it comes nearest at 7.76 eV, where ε is −0.30 + 2.8i along b and 1.1 + 3.2i at 30° from c.", "The remaining notes are on the crystal's structure and ground state.", "The ground state's bands, in r²SCAN+rVV10, touch or overlap only slightly, and that functional can close a real gap."]}, "run_times": {"this_property": ["r²SCAN+rVV10 single point with independent-particle optics (8 atoms, 224 k-points, 112-point k-mesh for the optics, 144 bands, k·p interpolation between the k-points): 38 s on 16 vCPUs (Intel Xeon)."]}}